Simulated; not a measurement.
{"formula": "Y4Co4Al", "space_group": "C2/m", "property": "orbital make-up of the electronic states", "method": {"name": "r²SCAN, with Löwdin's projections of the states", "program": "our DFT code", "known_error": "In our tests on 61 crystals, our DFT code and VASP agreed within 0.05 eV on a centre and 1 point on a share nine times in ten, but another choice of orbitals often changes a share by 10 to 60% of itself, and typically moves a centre by 0.1 eV, or by 0.3 for an early metal's d and 0.7 for a metal's p."}, "notes": ["Our DFT code projects the states on free atoms' orbitals, made orthogonal by Löwdin's method, and our own script averages over energy, so counts and shares are approximate.", "A shell's centre is the mean energy of the middle 80% of its filled states, over all its element's atoms, and its marks are the means around their 10% and 90% points. Its count includes its share of the bonds, so a formally empty shell has one too.", "Energies are from the Fermi level, and states are counted down to −12 eV, or −17 for Y 4d and Al 3p. A shell may have gaps between its marks, so its centre is a mean and needn't be a level. Weight in a distant band can pull a mark far out, and the centre too.", "Densities of states are of both spins, and are converged to about 5%, except beside narrow peaks and in dips. Those at the Fermi level are averaged over about 0.1 eV, so beside a steep edge they take in its tail.", "The rest of the states lies in shells that aren't named, such as most elements' outer s, or in no orbital, as between the atoms. Most metals' empty p shells aren't projected on, so their neighbours' counts and shares take in part of that weight.", "The d shell of Y is wide enough to take in part of the neighbours' states, so its weight in the filled states and at the Fermi level can be too high.", "The remaining notes are on the crystal's structure and ground state.", "r²SCAN puts the magnetic metals Cr, Fe and Co too low in energy beside many of their compounds, so one that has been made can seem unstable, most of all where that element is among its competing phases.", "r²SCAN can give a metal moments that are too large, or that the real one lacks, and can choose the wrong order."], "caution": "The crystal's structure or ground state is in some doubt; see the notes after the results.", "structure": {"cell": {"a": 10.289, "b": 4.172, "c": 8.784, "beta": 109.4}, "sites": [["Y", "4i", 0.1108, 0, 0.3826], ["Y", "4i", 0.2405, 0, 0.8389], ["Co", "4i", 0.4198, 0, 0.3772], ["Co", "4i", 0.4668, 0, 0.1444], ["Al", "2a", 0, 0, 0]], "relaxed_in": "r²SCAN", "starting_structure": "a guess, made by putting other elements into another crystal's structure, and relaxing or resizing it with learned potentials"}, "values": {"filled_shells": {"Y 4d": {"electrons_per_atom": 2.1, "centre_eV": -1.95, "lower_mark_eV": -4.0, "upper_mark_eV": -0.4}, "Co 3d": {"electrons_per_atom": 7.9, "centre_eV": -2.08, "lower_mark_eV": -3.5, "upper_mark_eV": -0.8}, "Al 3p": {"electrons_per_atom": 2.5, "centre_eV": -2.5, "lower_mark_eV": -4.6, "upper_mark_eV": -0.6}}, "states_at_the_fermi_level_per_eV_per_atom": 0.7, "mean_states_per_eV_per_atom_in_ranges_from_the_fermi_level": {"−1.5 to 0 eV": 1.03, "−0.3 to 0 eV": 0.69, "0 to 0.3 eV": 0.66, "0 to 1.5 eV": 1.06}, "shares_at_the_fermi_level_percent": {"Y 4d": 39, "Co 3d": 37, "Al 3p": 8, "the rest": 15}, "states_at_the_fermi_level_per_eV_per_atom_of_its_element": {"Y 4d": 0.62, "Co 3d": 0.59, "Al 3p": 0.51}}, "ground_state": {"method": "r²SCAN", "program": "our DFT code", "energy_above_hull_meV_per_atom": 14, "magnetic_order": "antiferromagnetic", "kind_of_order_is_decided_in_this_method": false}, "notes_on_the_results": {"notes": ["Within 1.5 eV of the Fermi level the density of states, per eV and atom and averaged over about 0.1 eV, is highest (1.55) at the lower end of that range. Within 1.5 eV of the Fermi level it is lowest (0.64) at +0.10 eV.", "The remaining notes are on the crystal's structure and ground state.", "The magnetic order is undecided, since the lowest states are too close to rank with confidence.", "In its magnetic order, a distortion strains the crystal by up to 0.6% and shifts atoms by up to 0.02 Å, which is averaged out in the structure that is given."]}, "run_times": {"this_property": ["Our DFT code, r²SCAN single point with density of states (18 atoms, 175 k-points, 936-point k-mesh for the density of states, spin-polarised): 5.4 min on 16 vCPUs (AMD EPYC)."]}}